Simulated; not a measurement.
{"formula": "Ba3PoO6", "space_group": "P2_1/c", "property": "electric field gradients and quadrupole couplings", "method": {"name": "r²SCAN", "program": "dft", "known_error": "In our tests on 74 crystals, 83 quadrupole couplings of various elements lay typically 10% from the measured ones, and within 25% four times in five, though small ones can be far off."}, "notes": ["The gradients are for atoms at rest. Vzz is the tensor's principal value of largest size. A coupling is the size of eQVzz/h, for the isotope's tabulated quadrupole moment Q (Stone, IAEA, INDC(NDS)-0833, 2021). A site's number counts its element's sites in the structure's order.", "Spin–orbit coupling is left out, which can move the gradients at and beside Po. In our tests it moved some heavy elements' by next to nothing, and Bi's in Bi₂Se₃ by over half.", "We haven't compared a gradient at Po with measurement, so the known error doesn't cover it.", "The remaining notes are on the crystal's structure and ground state.", "Nearly all the compounds of Po from which the hull is built are copies of like elements' compounds, so a missing competing phase is likelier than usual."], "caution": "Some of these results are doubtful; see the notes after them.", "structure": {"cell": {"a": 6.291, "b": 6.415, "c": 10.896, "beta": 124.69}, "sites": [["Ba", "2a", 0, 0, 0], ["Ba", "4e", 0.2604, 0.0377, 0.7491], ["Po", "2d", 0.5, 0, 0.5], ["O", "4e", 0.1888, 0.0396, 0.2824], ["O", "4e", 0.2831, 0.684, 0.0432], ["O", "4e", 0.3825, 0.2413, 0.0591]], "relaxed_in": "r²SCAN", "starting_structure": "a guess, made by putting other elements into another crystal's structure, with its cell estimated from like compounds, by learned potentials and a fit to DFT's volumes"}, "values": {"sites": {"Ba1": {"Vzz_1e21_V_per_m2": 3.6, "asymmetry": 0.67, "isotope": "137Ba", "quadrupole_coupling_size_MHz": 20.6, "highest_NQR_line_MHz": 11.0}, "Ba2": {"Vzz_1e21_V_per_m2": -8.43, "asymmetry": 0.22, "isotope": "137Ba", "quadrupole_coupling_size_MHz": 48.1, "highest_NQR_line_MHz": 24.2}, "Po": {"Vzz_1e21_V_per_m2": -2.62, "asymmetry": 0.92}, "O1": {"Vzz_1e21_V_per_m2": 11.0, "asymmetry": 0.09, "Vzz_axis": "towards a neighbouring Po", "isotope": "17O", "quadrupole_coupling_size_MHz": 6.81, "highest_NQR_line_MHz": 2.04}, "O2": {"Vzz_1e21_V_per_m2": 10.7, "asymmetry": 0.16, "Vzz_axis": "towards a neighbouring Po", "isotope": "17O", "quadrupole_coupling_size_MHz": 6.63, "highest_NQR_line_MHz": 1.98}, "O3": {"Vzz_1e21_V_per_m2": 10.9, "asymmetry": 0.19, "Vzz_axis": "towards a neighbouring Po", "isotope": "17O", "quadrupole_coupling_size_MHz": 6.74, "highest_NQR_line_MHz": 2.01}}}, "ground_state": {"method": "r²SCAN", "program": "dft", "energy_above_hull_meV_per_atom": 0, "magnetic_order": "none"}, "notes_on_the_results": {"notes": ["By Löwdin's projections, O1's p orbital along the axis of Vzz holds 1.47 electrons, and the two across it 1.77 each on average; O2's p orbital along the axis of Vzz holds 1.47 electrons, and the two across it 1.77 each on average; O3's p orbital along the axis of Vzz holds 1.47 electrons, and the two across it 1.77 each on average. These counts move charge from anions to cations, so they compare only between sites with like neighbours, and to about 0.03 electron. In our tests such counts followed large changes of a gradient, but not always those of about 10%.", "Where the asymmetry is near 1, Vzz's sign and axis say little.", "The remaining notes are on the crystal's structure and ground state.", "An estimate puts this formula's other structure higher. It rests on a stored DFT result in the DFT code's r²SCAN+rVV10, shifted by a fit to the scale of the DFT code's r²SCAN. Only the shift depends on a structure that a learned potential relaxed.", "Spin–orbit coupling narrows the gap in r²SCAN little, if at all. In our tests on such compounds of Pb, Bi or Po, that gap was typically 20 to 30% narrower than HSE06's, which may itself be too wide."]}, "run_times": {"this_property": ["r²SCAN single point with electric field gradients (20 atoms, 120 k-points): 11 s on 16 vCPUs (Intel Xeon).", "r²SCAN single point (20 atoms, 120 k-points): 17 s on 16 vCPUs (Intel Xeon).", "Together these used 7.5 vCPU-minutes."]}}